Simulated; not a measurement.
{"material": "amorphous Si₄₇C₃₀N₁₇H₆ at 2.497 g/cm³", "family": "covalent amorphous films", "design": {"base": "Si", "second": "H", "second_percent": 6, "third": "N", "third_percent": 17, "fourth": "C", "fourth_percent": 30, "packing": 94}, "nominal_atomic_percent": {"C": 30.0, "H": 6.0, "N": 17.0, "Si": 47.0}, "method": "One cell of this glass, which learned potentials quenched from the melt and DFT then relaxed. One cell's values scatter about the glass's. Springs hindered gas molecules from forming while it was hot, and where there is Si they also hinder any O from bonding to C or H. The density is an input. So fast a quench leaves far more dangling bonds than a real film has, and the composition may really crystallise or unmix. VASP then calculated the cells in r²SCAN+rVV10 at one k-point, without spin. A learned potential proposes how the ions follow a strain or a field, and directions in which it slides are pinned. That can leave one cell's modulus a fifth too high. The moduli are Voigt's averages, an upper bound. Neighbours are counted within 0.4 Å of the sum of their covalent radii but not across four-membered rings, and their means are over the atoms other than hydrogen. The mean bond length averages each kind of bond's median, and leaves out bonds to hydrogen. The formation energy is from the elements' crystals and molecules, with no correction. The electrons' responses are plain r²SCAN's. The spectrum is of independent electrons on a finer mesh, with the empty bands raised by HSE06's shift. The index is at 633 nm, from ε∞ in a finite field, with that spectrum's dispersion.", "check_against_measurements": {"summary": "Against measurements on deposited films, at their measured densities, this method's mean error, and its root-mean-square error in a change, were: Young's modulus 15% high and 31% (9 cases, and 4 with no value); index 31% high and 76% (10 cases, and 7 with no value); dielectric constant κ 4% low and 23% (13 cases, and 1 with no value). Over amorphous materials of all sorts, they were 1% high and 2% for 50 bond lengths, and 1% high and 13% for 53 coordination numbers. The index did no better than predicting no change. No formation energy or thermal conductivity was compared.", "properties": {"Young's modulus": {"bar": "missed, with an error in a change of 31%, against a bar of 22% and 143% for predicting no change", "least_change_taken_as_resolved": "37%"}, "dielectric constant κ": {"bar": "missed, with an error in a change of 23%, against a bar of 15% and 40% for predicting no change", "least_change_taken_as_resolved": "27%"}, "mean bond length": {"bar": "missed, with an error in a change of 2.7% among films, against a bar of 2% and 22% for predicting no change", "least_change_taken_as_resolved": "4%"}, "mean coordination number": {"bar": "missed, with an error in a change of 13% (15% among films), against a bar of 10% and 69% for predicting no change", "least_change_taken_as_resolved": "17%"}}, "failed": {"refractive index": "an error in a change of 76%, against a bar of 3.5% and 18% for predicting no change"}}, "atoms_in_the_cell": {"C": 31, "H": 7, "N": 17, "Si": 48}, "density_g_per_cm3": 2.497, "youngs_modulus_gpa": 208.718, "mean_coordination": 3.74, "mean_bond_length_angstrom": 1.912, "formation_energy_ev_per_atom": -0.178, "pressure_gpa": -11.745, "static_dielectric_constant": 9.764, "refractive_index": 2.544, "bulk_modulus_gpa": 92.64, "shear_modulus_gpa": 92.805, "electronic_dielectric_constant": 5.841, "hse06_gap_between_levels_at_gamma_ev": 1.671, "failures": [], "structure_from_the_learned_potential": {"cubic_cell_side_angstrom": 10.934, "positions_angstrom": {"C": [[3.972, 10.842, 7.849], [4.385, 0.768, 3.24], [8.355, 4.019, 8.808], [8.381, 8.727, 0.017], [7.033, 7.416, 5.166], [1.759, 7.813, 7.423], [3.557, 5.926, 1.416], [3.839, 6.581, 4.804], [7.692, 7.162, 8.321], [6.44, 1.574, 8.78], [8.115, 9.634, 3.247], [2.317, 1.791, 5.773], [6.061, 5.026, 6.899], [3.738, 2.949, 8.671], [1.455, 6.04, 9.77], [0.721, 10.606, 7.397], [6.648, 0.138, 0.905], [10.375, 3.255, 4.52], [5.191, 2.266, 5.659], [0.306, 2.957, 7.353], [4.915, 8.001, 7.083], [7.401, 1.695, 3.546], [2.559, 3.758, 3.835], [2.668, 8.542, 10.383], [0.777, 5.647, 5.776], [2.941, 4.828, 6.984], [6.675, 4.815, 1.063], [9.771, 8.368, 5.953], [4.715, 6.084, 9.534], [3.201, 9.695, 5.377], [9.384, 5.896, 10.804]], "H": [[10.83, 9.873, 3.849], [1.124, 1.415, 3.313], [1.247, 10.278, 1.156], [9.24, 6.321, 0.877], [1.127, 1.196, 10.46], [0.969, 10.693, 8.468], [7.568, 9.512, 7.009]], "N": [[5.012, 8.721, 3.252], [0.576, 4.866, 1.803], [8.112, 2.547, 0.127], [3.795, 10.693, 0.357], [9.238, 5.402, 6.485], [9.018, 3.675, 2.176], [5.099, 2.125, 0.392], [7.07, 4.4, 4.227], [9.512, 6.013, 3.831], [9.588, 0.556, 5.54], [6.077, 10.334, 5.287], [5.612, 9.041, 9.764], [2.395, 3.13, 0.768], [9.389, 1.526, 8.387], [7.884, 2.668, 6.279], [0.011, 3.548, 10.233], [10.525, 8.2, 8.921]], "Si": [[5.476, 6.614, 5.92], [7.745, 6.033, 4.029], [4.838, 9.806, 6.467], [10.558, 4.201, 6.12], [1.277, 7.828, 9.313], [0.171, 5.164, 10.886], [10.209, 4.545, 3.054], [3.122, 6.655, 10.552], [2.427, 0.043, 6.547], [5.744, 7.558, 8.751], [2.248, 3.07, 7.31], [6.88, 9.628, 10.765], [3.183, 7.993, 6.176], [0.117, 8.782, 7.31], [1.164, 2.472, 4.365], [3.697, 9.892, 3.506], [0.803, 2.403, 0.34], [4.518, 6.981, 2.959], [9.032, 7.518, 9.712], [4.952, 5.062, 0.275], [8.122, 4.348, 10.691], [6.713, 6.441, 2.074], [5.883, 0.972, 4.479], [4.869, 0.715, 1.341], [2.314, 4.445, 1.998], [8.106, 8.347, 1.763], [2.586, 5.201, 5.159], [4.004, 9.832, 9.744], [8.805, 2.023, 4.919], [3.843, 3.108, 10.64], [7.338, 3.561, 2.696], [6.646, 1.678, 10.582], [3.68, 2.258, 4.523], [7.901, 5.38, 7.65], [6.489, 3.611, 5.717], [7.867, 2.309, 8.016], [4.862, 1.61, 7.921], [9.599, 9.871, 4.675], [7.95, 0.4, 2.278], [1.576, 5.958, 7.539], [2.599, 9.648, 1.1], [4.482, 4.726, 8.077], [10.45, 1.076, 7.082], [6.515, 9.016, 4.18], [10.079, 3.121, 8.813], [10.114, 6.538, 5.41], [8.011, 8.144, 6.695], [9.38, 2.143, 1.289]]}}, "structure_relaxed_by_dft": {"cubic_cell_side_angstrom": 10.934, "positions_angstrom": {"C": [[3.966, 10.84, 7.853], [4.4, 0.792, 3.251], [8.353, 4.02, 8.817], [8.362, 8.742, 0.018], [7.039, 7.411, 5.161], [1.737, 7.803, 7.425], [3.563, 5.917, 1.405], [3.837, 6.589, 4.785], [7.687, 7.154, 8.323], [6.44, 1.564, 8.78], [8.134, 9.636, 3.251], [2.305, 1.795, 5.775], [6.065, 5.028, 6.893], [3.724, 2.947, 8.663], [1.451, 6.029, 9.749], [0.721, 10.602, 7.403], [6.64, 0.147, 0.922], [10.374, 3.246, 4.5], [5.188, 2.248, 5.698], [0.316, 2.955, 7.349], [4.913, 8.001, 7.078], [7.407, 1.706, 3.564], [2.556, 3.752, 3.827], [2.697, 8.53, 10.373], [0.784, 5.639, 5.777], [2.959, 4.839, 6.97], [6.673, 4.814, 1.065], [9.767, 8.367, 5.955], [4.737, 6.072, 9.531], [3.201, 9.708, 5.379], [9.37, 5.898, 10.804]], "H": [[10.857, 9.846, 3.864], [1.129, 1.392, 3.309], [1.215, 10.194, 1.143], [9.244, 6.32, 0.886], [1.134, 1.177, 10.466], [0.959, 10.686, 8.482], [7.565, 9.512, 7.022]], "N": [[5.022, 8.734, 3.257], [0.576, 4.879, 1.801], [8.094, 2.548, 0.144], [3.796, 10.693, 0.362], [9.26, 5.4, 6.503], [9.014, 3.69, 2.155], [5.09, 2.133, 0.383], [7.054, 4.403, 4.229], [9.515, 6.019, 3.832], [9.594, 0.556, 5.543], [6.088, 10.333, 5.294], [5.623, 9.063, 9.745], [2.379, 3.133, 0.753], [9.396, 1.533, 8.399], [7.894, 2.677, 6.281], [10.926, 3.542, 10.249], [10.513, 8.197, 8.941]], "Si": [[5.478, 6.619, 5.916], [7.744, 6.032, 4.04], [4.841, 9.808, 6.47], [10.563, 4.192, 6.107], [1.273, 7.827, 9.32], [0.167, 5.162, 10.891], [10.211, 4.552, 3.047], [3.131, 6.634, 10.526], [2.421, 0.045, 6.558], [5.747, 7.559, 8.749], [2.258, 3.086, 7.304], [6.89, 9.69, 10.716], [3.176, 7.997, 6.18], [0.104, 8.783, 7.319], [1.158, 2.461, 4.357], [3.701, 9.914, 3.521], [0.798, 2.39, 0.334], [4.509, 7.011, 2.95], [9.016, 7.502, 9.703], [4.951, 5.052, 0.272], [8.125, 4.351, 10.703], [6.718, 6.442, 2.073], [5.895, 0.976, 4.494], [4.868, 0.729, 1.353], [2.312, 4.442, 1.993], [8.08, 8.388, 1.766], [2.589, 5.2, 5.151], [4.008, 9.859, 9.724], [8.815, 2.028, 4.919], [3.824, 3.097, 10.618], [7.335, 3.56, 2.7], [6.636, 1.676, 10.585], [3.681, 2.254, 4.542], [7.898, 5.372, 7.652], [6.488, 3.606, 5.727], [7.87, 2.305, 8.025], [4.866, 1.616, 7.894], [9.619, 9.872, 4.688], [7.959, 0.42, 2.28], [1.581, 5.946, 7.536], [2.604, 9.634, 1.088], [4.496, 4.723, 8.068], [10.456, 1.072, 7.094], [6.526, 9.015, 4.195], [10.082, 3.132, 8.811], [10.122, 6.54, 5.422], [8.007, 8.136, 6.703], [9.381, 2.147, 1.286]]}}, "run_times": ["melt and quenches on learned NEPs in LAMMPS, and an anneal on PET-MAD-S 1.6, 6 runs (103 to 106 atoms): 2,442 to 6,122 s each on 4 vCPUs (AMD EPYC, Intel Xeon).", "r²SCAN+rVV10 relaxation in VASP, 5 runs (103 to 106 atoms): 275 to 820 s each on 16 vCPUs (AMD EPYC, Intel Xeon).", "r²SCAN response to a field in VASP, 3 runs (103 to 106 atoms): 947 to 2,334 s each on 16 vCPUs (AMD EPYC).", "r²SCAN+rVV10 force constants in VASP, 3 runs (103 to 106 atoms): 344 to 844 s each on 16 vCPUs (AMD EPYC, Intel Xeon).", "r²SCAN+rVV10 elastic constants in VASP, 5 runs (103 to 106 atoms): 440 to 876 s each on 16 vCPUs (AMD EPYC, Intel Xeon).", "HSE06 levels in VASP, 3 runs (103 to 106 atoms): 63 to 235 s each on 16 vCPUs (AMD EPYC, Intel Xeon).", "r²SCAN optical spectrum in VASP, 3 runs (103 to 106 atoms): 256 to 356 s each on 16 vCPUs (AMD EPYC).", "r²SCAN response to a field in VASP (again, by damped steps, as the Born charges had missed their sum rule), 2 runs (103 to 106 atoms): 1,884 to 3,935 s each on 16 vCPUs (AMD EPYC)."]}